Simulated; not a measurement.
{"formula": "Ba6Au5Bi", "space_group": "Immm", "property": "electric field gradients and quadrupole couplings", "method": {"name": "r²SCAN", "program": "dft", "known_error": "These runs use's own PAW data, which differ from the ground state's."}, "notes": ["Spin–orbit coupling is left out, which can move the gradients at and beside Au and Bi. In our tests it moved some heavy elements' by next to nothing, and Bi's in Bi₂Se₃ by over half."], "caution": "Some of these results are doubtful; see the notes after them.", "values": {"sites": {"Ba1": {"Vzz_1e21_V_per_m2": -3.88, "asymmetry": 0.39, "isotope": "137Ba", "quadrupole_coupling_size_MHz": 22.1, "highest_NQR_line_MHz": 11.3}, "Ba2": {"Vzz_1e21_V_per_m2": -3.5, "asymmetry": 0.48, "isotope": "137Ba", "quadrupole_coupling_size_MHz": 20.0, "highest_NQR_line_MHz": 10.4}, "Au1": {"Vzz_1e21_V_per_m2": -16.9, "asymmetry": 0.07, "isotope": "197Au", "quadrupole_coupling_size_MHz": 224, "highest_NQR_line_MHz": 112}, "Au2": {"Vzz_1e21_V_per_m2": 1.01, "asymmetry": 0.6, "isotope": "197Au", "quadrupole_coupling_size_MHz": 13.4, "highest_NQR_line_MHz": 7.1}, "Au3": {"Vzz_1e21_V_per_m2": 4.47, "asymmetry": 0.31, "isotope": "197Au", "quadrupole_coupling_size_MHz": 59.2, "highest_NQR_line_MHz": 30.1}, "Bi": {"Vzz_1e21_V_per_m2": -5.31, "asymmetry": 0.6, "Vzz_axis": "along b", "isotope": "209Bi", "quadrupole_coupling_size_MHz": 54.2, "highest_NQR_line_MHz": 8.77}}}, "structure": {"cell": {"a": 5.699, "b": 8.121, "c": 17.263}, "sites": [["Ba", "4g", 0, 0.2393, 0], ["Ba", "8l", 0, 0.2534, 0.3295], ["Au", "2b", 0, 0.5, 0.5], ["Au", "4i", 0, 0, 0.1676], ["Au", "4j", 0.5, 0, 0.3331], ["Bi", "2c", 0.5, 0.5, 0]], "relaxed_in": "r²SCAN", "starting_structure": "a calculated one from the Alexandria database"}, "ground_state": {"method": "r²SCAN", "program": "dft", "energy_above_hull_meV_per_atom": 56, "magnetic_order": "none"}, "notes_on_the_results": {"notes": ["The gradients are for atoms at rest. Vzz is the tensor's principal value of largest size. A coupling is the size of eQVzz/h, for the isotope's tabulated quadrupole moment Q (Stone, IAEA, INDC(NDS)-0833, 2021, and for Bi arXiv:2503.19488). A site's number counts its element's sites in the structure's order.", "At Bi, a coarser mesh of k-points changes the gradient by 7%.", "By Löwdin's projections in the DFT code, Bi's p orbital along the axis of Vzz holds 1.27 electrons, and the two across it 1.26 each on average. These counts move charge from anions to cations, so they compare only between sites with like neighbours, and to about 0.03 electron. In our tests an imbalance of under 0.2 electron followed the gradient poorly.", "The gradient at Au1, Au2 and Au3 is less sure than the known error says. Those of linear gold(I) were 11 to 38% too small, and those of square-planar gold(III) up to 1.9 mm/s off, most of all where the measured one is near zero.", "At Ba1, Ba2, Au1, Au2 and Au3, a coarser mesh of k-points may change the gradient by up to a quarter, or by 0.04 × 10²¹ V/m² where it is small."]}, "run_times": {"this_property": ["r²SCAN single point with electric field gradients (12 atoms, 480 k-points): 3.4 min on 4 vCPUs (Intel Xeon).", "r²SCAN single point with electric field gradients on a coarser k-mesh as a check (12 atoms, 240 k-points): 40 s on 4 vCPUs (Intel Xeon).", "r²SCAN single point (12 atoms, 240 k-points): 21 s on 16 vCPUs (Intel Xeon).", "Together these used 22 vCPU-minutes."]}}